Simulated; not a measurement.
{"formula": "Mg2SbN3", "space_group": "Cmc2_1", "property": "point defect", "of": {"defect": "W on Sb's site"}, "method": {"name": "r²SCAN supercell at one k-point, searched from several starting structures in PBEsol, relaxed in VASP, given its energies by single points in our DFT code, corrected for its size, and set against HSE06's band edges", "program": "VASP 6.6.1 for the supercells' structures, with our DFT code for their energies, our DFT code for the band edges and the permittivity, and pydefect 0.10.1 for the correction", "known_error": "Twenty donors' levels were 0.15 eV from measured ones on average, but the seven deeper than 0.1 eV were 0.4 off and the worst 1.4; formation energies were 0.5 eV off for Schottky and Frenkel pairs, nearly all in halides, and a like calculation of neutral oxygen vacancies was 0.8 eV off. All those tests but the oxygen vacancies' had VASP's energies for the supercells, and not our DFT code's. The cells weren't relaxed again in our DFT code, which would usually change the energies only slightly."}, "notes": ["Charges from +1 to −1 were calculated, in a supercell of 72 atoms whose images lie 10.3 Å apart. There, at one mean-value k-point, away from Γ, VASP relaxed eleven defect structures with PBEsol, and then, with r²SCAN, the best at each charge that the defect held. A relaxation stops, often at its first step in the second functional, once it is predicted to gain under 4 meV more in the first or 8 meV in the second, and that gain is counted. One that runs out of steps may have up to 50 meV left. The size correction (after Kumagai and Oba) uses a static permittivity of 8.1 to 10.4 by axis.", "Spin–orbit coupling is left out, though it is strong in the 5d shell of W, so any level or spin that involves that shell is less sure.", "The remaining notes are on the crystal's structure and ground state.", "The gap in r²SCAN is typically 20 to 30% too narrow, by our tests."], "caution": "Some of these results are doubtful; see the notes after them.", "values": {"host_band_gap_eV": 2.7, "stable_charges": [1, 0], "further_charges_may_be_stable": true, "transition_levels": [{"charges": "+1/0", "above_valence_band_eV": 2.6, "below_conduction_band_eV": 0.1, "kind": "electron localised at the defect"}], "formation_energy_with_fermi_level_at_valence_band_top_eV": {"+1": -0.86, "0": 1.74, "-1": 5.08}, "formation_energy_with_fermi_level_in_mid_gap_eV": 0.49, "growth_for_these_energies": {"chemical_potentials_from_elements_at_0_K_eV": {"W": -3.86, "Sb": 0.0}, "in_equilibrium_with": ["elemental Sb", "solid Mg₃N₂ from the Materials Project", "solid Mg₃WN₄ from OQMD"]}, "unpaired_electrons": {"+1": 0, "0": 1}}, "structure": {"cell": {"a": 10.257, "b": 5.897, "c": 5.357}, "sites": [["Mg", "8b", 0.1703, 0.1622, 0], ["Sb", "4a", 0, 0.3244, 0.4942], ["N", "4a", 0, 0.347, 0.8752], ["N", "8b", 0.1606, 0.1745, 0.3893]], "relaxed_in": "r²SCAN", "starting_structure": "a calculated one from the Materials Project"}, "ground_state": {"method": "r²SCAN", "program": "our DFT code", "energy_above_hull_meV_per_atom": 0, "magnetic_order": "none"}, "notes_on_the_results": {"notes": ["Aligned by the mean electrostatic potential, HSE06's valence-band top lies 0.56 eV below r²SCAN's, and its conduction-band bottom 0.16 eV above r²SCAN's, whose gap is 1.99 eV with the supercell's settings. These values leave out spin–orbit coupling, which hardly changes the ground state's gap. Unless it is said below, a deep level stays put while those edges move, so its depth changes by that edge's shift.", "The formation energies and levels are from single points in our DFT code with r²SCAN, at the same k-point, on the structures that VASP relaxed: the perfect cell's and the defect's at charges of +1, 0 and −1, and also as the trapped electron distorts it. The elements' energies are our DFT code's too, as the chemical potentials are. The structures, the spins and the orbitals that decide which states count are VASP's. So are r²SCAN's own gap and band edges above.", "At the level (+1/0) the electron is localised on a single W (one with 4 N neighbours). Its energy is taken from the orbital that it fills, in the distorted cell with that orbital empty, since r²SCAN would spread it out, and moves with the conduction-band bottom from r²SCAN to HSE06. It isn't known whether the defect can turn negative, since no starting structure put a second electron into the first one's distortion.", "At a charge of +1, it has 4 N at 1.84 to 1.92 Å, where Sb had 4 N at 1.95 to 2.05 Å. At a charge of 0 the defect has the localised electron. 64% of its orbital is on one W, with 7% on one Sb nearby. The W's 4 bonds to N, of 1.84 to 1.92 Å, lengthen by between 0.02 and 0.09 Å.", "At a charge of −1 it or the atoms near it can rearrange, but the best such structure that was found misses being stable by 0.63 eV where it comes nearest: it has 4 N at 1.80 to 2.00 Å, where Sb had 4 N at 1.95 to 2.05 Å.", "By these energies the crystal can't form from N₂ at 1000 K and 1 bar (−1.03 eV for N), so the growth that needs the least of that gas is taken, whether or not it is the best.", "Where W has a partly filled d or f shell, its levels are less sure, since r²SCAN misplaces such a shell. At a charge of −1 the extra electrons spread widely from each of the search's usual starting structures that settled in PBEsol, whose conduction band lies too low. So four distorted starting structures were relaxed again at a k-point where that band lies 0.64 eV higher. The lowest structure that kept those electrons localised was relaxed in r²SCAN at the usual k-point, and kept them there too.", "These further numbers aren't settled. The distortion that traps the electron costs 0.53 eV, so that its light would peak at 2.07 eV.", "With the Fermi level less than 0.86 eV above the valence-band top its energy is below zero, so it would form until it had pushed the Fermi level back.", "Only the nearest neighbours are listed, so longer bonds may be left out. HSE06 often makes so wide a gap too narrow, by a few tenths of an eV or, in the widest, by over 2 eV, so levels may lie further from one edge or both than is given, and one just inside the true gap may be missed. The edges' error also passes into the formation energies of charged states, and of those with a shallow or localised carrier.", "The remaining notes are on the crystal's structure and ground state.", "An estimate puts this formula's other structure higher. It rests on a stored DFT result in our DFT code's r²SCAN+rVV10, shifted by a fit to the scale of our DFT code's r²SCAN. Only the shift depends on a structure that a learned potential relaxed."]}, "run_times": {"this_property": ["Our DFT code, r²SCAN single point, 6 runs: from 8 s (12 atoms, 72 k-points) to 47 s (72 atoms, 1 k-point, charged cell) on 4 vCPUs, summing to 2.4 min.", "Our DFT code, HSE06 single point with band energies (12 atoms, 64 k-points, bands at 2 k-points): 38 s on 16 vCPUs (AMD EPYC).", "Our DFT code, r²SCAN single point with band energies, 2 runs (12 atoms, 150 k-points): 11 s (bands at 4 k-points) and 23 s (bands at 16 k-points) on 4 vCPUs.", "Our DFT code, r²SCAN DFPT Γ-point phonons, permittivity and Born charges with their ground state (12 atoms, 96 k-points, further k-points of its own for the field's response): 3.0 min on 4 vCPUs (Intel Xeon Platinum 8488C).", "pydefect, finite-size charge corrections, 18 runs: 2 to 3 s each on 4 vCPUs (AMD EPYC), summing to 42 s.", "Its runs, timed or not, include those on the perfect crystal, and any on an element, but not those behind its hull of competing phases."]}}